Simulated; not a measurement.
{"property": "capture of carriers at a defect's level", "host": "monoclinic HfO₂", "formula": "HfO2", "space_group": "P2_1/c", "defect": "an interstitial Rh", "symbol": "Rh_i", "level": "(+1/0)", "series": ["Capture at the levels of Rh_i in monoclinic HfO₂", "Capture at the (+1/0) level of Rh_i in monoclinic HfO₂, alone and with a neighbouring defect", "Capture at the (+1/0) level of interstitials in monoclinic HfO₂", "Capture at the (+1/0) level of interstitial Rh, in several hosts"], "method": "Every value is calculated by DFT, and not measured, in our plane-wave PAW DFT code. Each is under its method's name: the screened hybrid HSE06; DD-r²SCAN, which is r²SCAN with a share of 1/ε∞ = 0.22 of unscreened exact exchange; the middle-range hybrid HISS; or plain r²SCAN, whose gap is too narrow. The cell has 144 sites, on r²SCAN's lattice, with one mean-value k-point and smooth cutoffs centred on 510 eV (HSE06 and HISS) and 540 eV (DD-r²SCAN and r²SCAN). Each charge's start came from a search of many sites, shapes and spins in r²SCAN and HSE06. HSE06 relaxed those starts. To find two states that a downhill path joins, one charge's structure is then given the other charge and relaxed. Each method relaxed both states at those spins, and followed each along the line through the minima, with closed shells kept unpolarised. Lower electronic states were searched for at both minima's structures, and not at the other points. The points take a looser SCF tolerance than the default, which moved a test's energy by under 0.2 meV. Where the carrier leaves its orbital on the defect, the difference of the two curves is extended as a straight line. Levels have Kumagai and Oba's correction (Phys. Rev. B 89, 195205), and count from that method's own band edges. The ions beyond the cell are added, as a second vibration that a point charge displaces, to the relaxation energies, Huang–Rhys factors, light, barriers and cross-sections. Cross-sections follow Alkauskas, Yan and Van de Walle (Phys. Rev. B 90, 075202), on each method's anharmonic curves. All take HSE06's electron–phonon coupling with the bands within 26 meV of the edge, uncorrected for the cell's charge, and a point charge's Sommerfeld factor at HSE06's harmonic mean mass. That analysis is by our own code. There is no spin–orbit coupling, dispersion term, vibrational entropy or narrowing of the gap by vibrations.", "lab_check": {"result": "This kind missed most of the marks that were set before it was compared with measurements. Only its levels passed. The figures are HSE06's, mostly for Si, Ge and GaN, and no gate oxide or silicon nitride was checked.", "levels": "Passed in HSE06 and DD-r²SCAN, and missed in the other two. 55 of 57 were found, and missed by 0.13 eV on average (10% of the gap), and by up to 0.67. DD-r²SCAN's missed by 0.13, HISS's by 0.18 and r²SCAN's by 0.28. Differences within a host missed by 0.14 eV, which is 90% of their mean size, though those over 0.2 eV had the right sign in 93% of pairs. The only three in oxides (Ga₂O₃ and ZnO) were all about 0.4 eV too shallow (34 to 71% of their depth). HSE06's gaps of GaN and AlN are 8% too narrow, and the other hybrids' 5 to 16% too wide. Oxides' gaps may be further off.", "relaxation_energies": "Missed. 20 were too large by 0.17 eV on average (53% of the measured mean), as an offset and not a factor, and the other hybrids' were larger still. In GaN about 0.07 eV of that comes from how the measured ones are defined. Changes within a host were good to 28%, and those over 0.1 eV had the right sign in 96% of pairs. Ten phonon energies were 37% too low, largely as they leave out the ions beyond the cell.", "light": "Missed. All 16 energies were too low, by 0.45 eV on average (17%; DD-r²SCAN's missed by 12% and HISS's by 11%) and by up to 1.3 in ZnO, though changes over 0.2 eV within a host all had the right sign. Ten widths in GaN were within 11% on average, but their order was unreliable.", "cross_sections": "Missed badly. 30 of 44 got a value. The 16 that release under three times their relaxation energy were off by a median factor of 10, and by up to 10⁵. The other 14 were off by a median factor of about 6,000, and by up to 10¹⁰ or more, nearly all too low, as were all 7 at attractive centres.", "barriers": "Missed. The cross-sections' own had a value for only 11, which missed by 0.02 eV on average, or as much as their size. Of the 16 classical barriers on the curves, 8 were under 0.1 eV, and the rest were 0.12 to 2.3 eV. So a high barrier or a small cross-section here doesn't show that the real capture is slow."}, "known_error": "A random sample, of 69 levels of 25 defects, was repeated in HSE06 in a cell about twice as large, at one k-point. In gaps over 2 eV the levels moved by 0.3% of the gap on average, the relaxation energies by 1.5% of their mean and the barriers by 5% of theirs. In narrower gaps those were 1.3%, 7% and 27%, the last mostly in a few cases. Cross-sections typically moved under twofold, but at worst by over 10⁵ (in Ge). By the later, fuller set of those repeats, about one in nine distances between the minima, and one in seven Huang–Rhys factors, moved by 10% or more. Searching 26 crossings in all coordinates changed their barriers by about 20% of their mean, and lowered 5 by over 0.1 eV. In a small cell, VASP's HSE06 repeated 172 sums of the two relaxation energies to 0.3% of their mean in the wider gaps, and to 0.5% in the narrower. In one more it ended in another electronic state, and was 55% higher. A barrier that rests on an extended curve is rough. Searching 47 defects again, with three times the random moves, found a state that was over 0.1 eV lower at 5 of their 154 stable charges (3%), all in oxides.", "definitions": "Q is the mass-weighted distance along the straight line from the higher charge's minimum (x = 0) to the lower's (x = 1). A charge's relaxation energy is its energy at the other's structure above its own minimum. Its phonon energy is from the cell's curvature along Q about that minimum, and its Huang–Rhys factor counts the phonons in its relaxation. A barrier on the curves is the least classical energy at which the two states meet, with the carrier at its band's edge. Tunnelling or a crossing off the line can make a real activation energy far lower, and a repulsive centre's field adds to it. Marcus's is (released − λ)²/4λ, for the mean relaxation energy λ, where the two are within twofold. A capture is inverted if it releases more than the final charge's relaxation energy. Light's energies are vertical ones, between the level and that band's edge. They're given where they lie in the gap and both charges keep the carrier on the defect, and don't show that it glows. A width is at half height, for a Gaussian. It takes one vibration along the line for all those in the cell, and so is narrower than they would give wherever soft and stiff ones both take part. A cross-section is for direct capture by many phonons alone, into one final structure, and is the coefficient over √(3kT/m), with the density-of-states mass. It leaves out capture through excited or hydrogen-like states, other vibrations, Auger capture and light, so a real one can be far larger. The carrier is taken to be in its band, though many oxides trap holes by themselves. A host's atom between the sites, with an empty site beside it, has sometimes just swung aside by about 1 Å, with its bonds whole. A small v is a vacancy.", "notes_with_values_in_HSE06_unless_they_name_another_method": ["In this host HSE06 traps a hole with no defect, about 0.11 eV from its band's edge. So a defect binds one only by as much as its level is deeper than that.", "Some of these results are doubtful; see the notes after them."], "band_gap_eV": {"HSE06": 5.72, "DD-r²SCAN": 6.58, "HISS": 6.58, "r²SCAN": 4.59}, "level_above_valence_band_eV": {"HSE06": 4.49, "DD-r²SCAN": 4.9, "HISS": 5.23, "r²SCAN": 3.6}, "distance_between_the_minima_u½Å": {"HSE06": 5.11, "DD-r²SCAN": 4.98, "HISS": 4.86, "r²SCAN": 5.21}, "longest_move_of_an_atom_Å": {"HSE06": 0.41, "DD-r²SCAN": 0.39, "HISS": 0.38, "r²SCAN": 0.42}, "part_of_each_relaxation_energy_from_ions_beyond_the_cell_eV": 0.28, "states": [{"charge": 1, "net_spin_μB": 0, "structure_in_HSE06": "One Rh lies between the sites, with 4 O at 2.03 Å and 2 Hf at 2.51 Å.", "relaxation_energy_eV": {"HSE06": 1.7, "DD-r²SCAN": 1.72, "HISS": 1.78, "r²SCAN": 1.58}, "phonon_energy_meV": {"HSE06": 22, "DD-r²SCAN": 23, "HISS": 24, "r²SCAN": 21}, "Huang_Rhys_factor": {"HSE06": 67.0, "DD-r²SCAN": 65.0, "HISS": 65.0, "r²SCAN": 66.0}}, {"charge": 0, "net_spin_μB": 1, "structure_in_HSE06": "One Rh lies between the sites, with 5 O at 2.11 to 2.44 Å and 2 Hf at 2.46 to 2.52 Å.", "relaxation_is_a_rough_one_from_an_extended_curve_in": "r²SCAN", "relaxation_energy_eV": {"HSE06": 1.43, "DD-r²SCAN": 1.49, "HISS": 1.54, "r²SCAN": 1.33}, "phonon_energy_meV": {"HSE06": 21, "DD-r²SCAN": 22, "HISS": 22, "r²SCAN": 20}, "Huang_Rhys_factor": {"HSE06": 58.0, "DD-r²SCAN": 59.0, "HISS": 60.0, "r²SCAN": 55.0}}], "electron_capture": {"reaction": "Rh_i(+1) + e⁻ → Rh_i(0)", "centre": "attractive", "energy_released_eV": {"HSE06": 1.23, "DD-r²SCAN": 1.68, "HISS": 1.35, "r²SCAN": 0.98}, "barrier_rests_on_an_extended_curve_in": "DD-r²SCAN and r²SCAN", "barrier_on_the_curves_eV": {"HSE06": 0.01, "DD-r²SCAN": 0.01, "HISS": 0.01, "r²SCAN": 0.03}, "Marcus's_barrier_eV": {"HSE06": 0.02, "DD-r²SCAN": 0.0, "HISS": 0.01, "r²SCAN": 0.04}, "emitted_light_eV": {"DD-r²SCAN": 0.19}, "absorbed_light_that_frees_the_carrier_eV": {"HSE06": 2.92, "DD-r²SCAN": 3.41, "HISS": 3.13, "r²SCAN": 2.56}, "doubts_on_the_cross_section": "The coupling along the line is very weak, as it is where symmetry forbids it, so other vibrations, or a band just past the edge, may carry the capture. An attractive centre often captures much faster through its hydrogen-like states.", "direct_multiphonon_cross_section_at_300_K_cm²": {"HSE06": 3.8e-17, "DD-r²SCAN": 4.2e-17, "HISS": 3.5e-17, "r²SCAN": 2e-17}, "its_range_among_the_hybrids_in_decades": 0.1, "in_HSE06": {"coupling_eV_per_u½Å": 0.0003, "coupling_taken_at": "Rh_i(0)", "Sommerfeld_factor_at_300_K": 10.0, "coefficient_at_300_K_cm³_per_s": 3.6e-10, "cross_section_cm²": {"150 K": 8.3e-17, "450 K": 2.3e-17}, "its_activation_energy_near_300_K_eV": -0.03}}, "hole_capture": {"reaction": "Rh_i(0) + h⁺ → Rh_i(+1)", "centre": "neutral", "energy_released_eV": {"HSE06": 4.49, "DD-r²SCAN": 4.9, "HISS": 5.23, "r²SCAN": 3.6}, "barrier_rests_on_an_extended_curve_in": "HISS", "Marcus's_barrier_eV": {"HSE06": 1.37, "DD-r²SCAN": 1.69, "HISS": 1.91, "r²SCAN": 0.8}, "emitted_light_eV": {"HSE06": 2.8, "DD-r²SCAN": 3.17, "HISS": 3.44, "r²SCAN": 2.03}, "its_width_at_0_K_eV": {"HSE06": 0.53, "DD-r²SCAN": 0.54, "HISS": 0.55, "r²SCAN": 0.51}, "absorbed_light_that_frees_the_carrier_eV": {"DD-r²SCAN": 6.39}, "direct_multiphonon_cross_section_at_300_K_cm²": {"HSE06": "under 1e-24", "DD-r²SCAN": "under 1e-24", "HISS": "under 1e-24", "r²SCAN": 1.8e-24}, "in_HSE06": {"coupling_eV_per_u½Å": 0.0095, "coupling_taken_at": "Rh_i(0)", "Sommerfeld_factor_at_300_K": 1.0}}, "agreement_between_methods": {"the_level_lies": {"in the gap's upper half": "HSE06, DD-r²SCAN, HISS and r²SCAN"}, "the_lower_barrier_on_the_curves_is": {"the electron's": "HSE06, DD-r²SCAN, HISS and r²SCAN"}, "the_electron's_capture_is": {"not inverted": "HSE06, HISS and r²SCAN", "inverted": "DD-r²SCAN"}, "the_hole's_capture_is": {"inverted": "HSE06, DD-r²SCAN, HISS and r²SCAN"}, "range_of_λ_among_the_hybrids_as_percent_of_its_mean": 6}, "atoms_in_HSE06": {"orbital_that_takes_the_carrier": "By Löwdin's projections at x = 0.5 and one k-point, which can make like atoms differ, it has 62% on Rh1 (mostly d), 7% on O4 (mostly p), 7% on O1 (mostly p), 7% on O2 (mostly p) and 6% on O3 (mostly p), and 1% on the half of the atoms that is furthest from the defect.", "bonds_and_near_distances_that_change_most_Å_from_+1_to_0": ["O6–Rh1 2.766 → 2.441", "O4–Rh1 2.033 → 2.295", "O1–Rh1 2.030 → 2.220", "O2–Rh1 2.030 → 2.170", "O3–Rh1 2.033 → 2.113", "Hf1–O4 2.213 → 2.152"], "columns": "atom | place at x = 0, in Å from the defect's middle | move to x = 1, in Å | moments at x = 0 and 1, in μB | Bader charges likewise", "nearest_atoms": ["Rh1 | 0.00 0.00 0.00 | -0.22 -0.27 -0.22 | 0.00 0.77 | 0.46 0.10", "O1 | -0.04 -0.91 1.81 | -0.01 -0.06 0.06 | 0.00 0.06 | -1.30 -1.33", "O2 | 0.04 0.91 -1.81 | 0.02 0.12 -0.13 | 0.00 0.05 | -1.30 -1.32", "O3 | 0.54 -1.76 -0.87 | 0.16 -0.24 -0.15 | 0.00 0.05 | -1.29 -1.30", "O4 | -0.54 1.76 0.87 | 0.02 -0.02 -0.02 | 0.00 0.07 | -1.29 -1.34", "Hf1 | -1.89 0.19 1.65 | 0.08 0.04 0.02 | 0.00 0.00 | 2.69 2.67", "Hf2 | 1.89 -0.19 -1.65 | -0.07 0.02 0.05 | 0.00 -0.02 | 2.69 2.63", "O5 | 2.44 1.30 -0.16 | -0.03 0.01 0.02 | 0.00 0.00 | -1.40 -1.41", "O6 | -2.44 -1.30 0.16 | 0.03 0.03 -0.01 | 0.00 0.00 | -1.40 -1.39"]}, "curves_in_HSE06": {"columns": "x | Q in u½Å | the cell's energy in eV above its own minimum, of Rh_i(+1) | of Rh_i(0). Brackets mark a point that the curve leaves out, as one charge's electrons are changing their state there or before it, and a dash one that wasn't obtained.", "points": ["-1.19 | -6.10 | 2.611 | –", "-0.90 | -4.59 | 1.417 | –", "-0.60 | -3.09 | 0.616 | –", "-0.31 | -1.56 | 0.151 | (1.265)", "0.00 | 0.00 | 0.000 | 1.151", "0.25 | 1.28 | 0.095 | 0.700", "0.50 | 2.56 | 0.370 | 0.328", "0.75 | 3.83 | 0.814 | 0.085", "1.00 | 5.11 | 1.411 | 0.000", "1.32 | 6.77 | 2.395 | 0.147", "1.65 | 8.46 | 3.599 | 0.600", "2.00 | 10.22 | 5.018 | 1.389", "2.38 | 12.16 | (6.567) | 2.576"]}, "host_crystal": {"primitive_cell_Å": ["5.1136 0.0000 -0.0068", "0.0000 5.1816 0.0000", "-0.8647 0.0000 5.2237"], "supercell_matrix": [[-1, 2, -1], [1, 2, 1], [2, -1, -1]], "nearest_image_Å": 12.4, "means_over_directions_in_r²SCAN": {"optical_permittivity": 4.55, "static_permittivity": 17.6, "mean_longitudinal_optical_phonon_meV": 83}, "masses_of_one_band_and_valley_in_HSE06": {"electron": {"density_of_states": 1.6, "harmonic_mean": 1.3}, "hole": {"density_of_states": 3.1, "harmonic_mean": 2.7}}}, "notes_on_the_results": {"notes_with_values_in_HSE06_unless_they_name_another_method": ["Rh_i(0) is never the lowest charge (a negative U), by at least 0.23 eV: +1 and -1 are equal at 4.26 eV from the valence band's edge.", "At the other charge's structure Rh_i(0) has a lower electronic state than the one whose values are given: by 0.10 eV in HSE06 (net spin 1 μB) and 0.09 eV in HISS (net spin 1 μB)."]}, "run_times": ["HSE06 relaxation and search for lower electronic states in our DFT code, 3 runs (145 atoms): 29 to 33 s each on one H100.", "HSE06 in our DFT code: both charges' relaxations, the points of both curves, and the searches for lower electronic states (145 atoms): 260 s on one H100.", "HSE06 relaxation of the perfect supercell, and band edges in the primitive cell, in our DFT code (144 atoms): 19 s on one H200.", "HSE06 electron–phonon couplings with the band edges in our DFT code (145 atoms): 131 s on one H100.", "DD-r²SCAN in our DFT code: both charges' relaxations, the points of both curves, and the searches for lower electronic states (145 atoms): 386 s on one H100.", "DD-r²SCAN relaxation of the perfect supercell, and band edges in the primitive cell, in our DFT code (144 atoms): 17 s on one H200.", "HISS in our DFT code: both charges' relaxations, the points of both curves, and the searches for lower electronic states (145 atoms): 343 s on one H100.", "HISS relaxation of the perfect supercell, and band edges in the primitive cell, in our DFT code (144 atoms): 49 s on one H200.", "r²SCAN in our DFT code: both charges' relaxations, the points of both curves, and the searches for lower electronic states (145 atoms): 1,418 s on 32 vCPUs (AMD EPYC 9755).", "r²SCAN relaxation of the perfect supercell, and band edges in the primitive cell, in our DFT code (144 atoms): 20 s on 32 vCPUs (AMD EPYC)."]}